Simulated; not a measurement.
{"formula": "Ni3Pt5", "space_group": "P4/mmm", "property": "magnetic ground state among collinear orders", "method": {"name": "r²SCAN", "program": "dft", "known_error": "On metals of V to Ni other than oxides and halides in our tests, it told rightly whether a magnet has a net moment or is an antiferromagnet in 82 of 96, made strong magnets' net moments 14% too large on average, and gave moments to 13 of 22 that have no magnetic order. Its competing phases and elements may have used one too. Put on one zero, their energies agreed within 0.13 meV per atom in nine of ten, but about one magnetic run in fifty ended in another state."}, "notes": ["The moments are spins alone, and a site's is that within a sphere whose radius is about 0.4 of its atom's shortest bond.", "A label such as Ni1 counts that element's sites, in the structure's order.", "The values with spin–orbit coupling rest on a further run, with no atom moved and the spins started along c. All the others leave it out.", "Moments that are too large can reverse the polarisation's sign, as they do in iron.", "In our tests r²SCAN made most magnetic metals' net moments too large, a few by over half. A weak moment can be several times too large, and even a large one may not be real."], "caution": "Some of these results are doubtful; see the notes after them.", "values": {"magnetic_order": "ferromagnetic", "kind_of_order_is_decided_in_this_method": true, "net_moment_μB_per_formula_unit": 4.61, "magnetisation_T": 0.49, "site_moments_μB": {"Ni1": 1.07, "Ni2": 1.02, "Pt1": 0.4, "Pt2": 0.34, "Pt3": 0.34}, "spin_polarisation_at_fermi_level_percent": -58, "with_spin_orbit": {"sizes_of_spin_moments_μB": {"Ni": 1.01, "Pt": 0.34}, "net_spin_moment_μB_per_formula_unit": 4.51}, "without_it_on_the_same_k_points": {"sizes_of_spin_moments_μB": {"Ni": 1.05, "Pt": 0.37}, "net_spin_moment_μB_per_formula_unit": 4.77}, "list_of_orders": [{"order": "parallel spins", "energy_meV_per_magnetic_atom": 0}, {"order": "spins opposed in none of the Ni1–Ni1 pairs at 2.72 Å, none of the Ni2–Ni2 pairs at 3.57 Å and all of the Ni1–Ni2 pairs at 5.92 Å", "energy_meV_per_magnetic_atom": 14.0}, {"order": "spins opposed in none of the Ni1–Ni1 pairs at 2.72 Å, all of the Ni2–Ni2 pairs at 3.57 Å and half of the Ni1–Ni2 pairs at 5.92 Å (no moment on Pt)", "energy_meV_per_magnetic_atom": 24}]}, "structure": {"cell": {"a": 2.731, "c": 14.679}, "sites": [["Ni", "1a", 0, 0, 0], ["Ni", "2h", 0.5, 0.5, 0.3791], ["Pt", "1b", 0, 0, 0.5], ["Pt", "2g", 0, 0, 0.2606], ["Pt", "2h", 0.5, 0.5, 0.1187]], "relaxed_in": "r²SCAN", "starting_structure": "a calculated one from the Alexandria database"}, "ground_state": {"method": "r²SCAN", "program": "dft", "energy_above_hull_meV_per_atom": 1}, "notes_on_the_results": {"notes": ["By their coarse meshes of k-points, the list's energies can be several meV off.", "The polarisation is averaged over about 0.1 eV, and is negative since it favours the minority spin.", "This is the lowest state found from 21 collinear starts. The list's distances and energies, per Ni, are from rougher runs with fewer k-points, on the structure relaxed from parallel spins. With the two compared states relaxed and with the full k-points, the best other state lies 12.9 meV per Ni higher. The list leaves out further states, from +52 up."]}}